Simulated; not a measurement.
{"formula": "Sr2MgAsP", "space_group": "Cmc2_1", "property": "effective masses", "method": {"name": "r²SCAN+rVV10 without spin–orbit coupling or phonons, as the bare bands' conductivity masses, averaged over each edge's carriers at 300 K", "program": "The DFT code and BoltzTraP2 26.3.1", "known_error": "In our tests against HSE06 with spin–orbit coupling, r²SCAN's mean masses were 8% off for the electrons of 12 semiconductors and 13% off for the holes of nine, which were mostly too light."}, "notes": ["A carrier's mass is the harmonic mean over directions.", "The distance to the next band is the least at one k-point, among the states within 0.1 eV of the edge.", "Coordinates of k are in the reciprocal axes of the conventional cell.", "The remaining notes are on the crystal's structure and ground state.", "The gap in r²SCAN+rVV10 is typically 20 to 30% too narrow, by our tests."], "values": {"electron_mass_mₑ": 0.39, "electron_masses_by_direction_mₑ": {"along a": 0.19, "along c": 0.75, "along b": 0.89}, "electron_density_of_states_mass_mₑ": 0.49, "effective_density_of_conduction_states_at_300_K_per_cm3": 8.6e+18, "conduction_bottom_at": "zone-boundary point k = (0, 1, 0)", "distance_to_the_next_conduction_band_eV": 0.79, "hole_mass_mₑ": 1.1, "hole_masses_by_direction_mₑ": {"along a": 0.9, "along b": 1.1, "along c": 1.3}, "hole_density_of_states_mass_mₑ": 1.2, "effective_density_of_valence_states_at_300_K_per_cm3": 3.3e+19, "valence_top_at": "Γ", "distance_to_the_next_valence_band_eV": 0.04}, "structure": {"cell": {"a": 4.393, "b": 16.677, "c": 7.501}, "sites": [["Sr", "4a", 0, 0.0354, 0], ["Sr", "4a", 0, 0.2008, 0.3241], ["Mg", "4a", 0, 0.4062, 0.1461], ["As", "4a", 0, 0.1717, 0.7322], ["P", "4a", 0, 0.4426, 0.7973]], "relaxed_in": "r²SCAN+rVV10", "starting_structure": "a calculated one from the Open Quantum Materials Database"}, "ground_state": {"method": "r²SCAN+rVV10", "program": "dft", "energy_above_hull_meV_per_atom": 10, "magnetic_order": "none"}, "notes_on_the_results": {"notes": ["The remaining notes are on the crystal's structure and ground state.", "The crystal lies 10 meV per atom above another structure of this formula, one from OQMD in space group Cmc2_1 too but with its atoms arranged differently."]}, "run_times": {"this_property": ["r²SCAN+rVV10 single point with band energies, 6 runs (10 atoms, 40 k-points): from 9 s (bands at 51 k-points) to 22 s (bands at 320 k-points) on 16 vCPUs (AMD EPYC), summing to 1.7 min.", "BoltzTraP2, band interpolation and Boltzmann transport (10 atoms, 5 bands, 688 irreducible k-points): 29 s on 4 vCPUs (AMD EPYC).", "Together these used 29 vCPU-minutes."]}}